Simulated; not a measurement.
{"what": "Modifying a surface, as before an etch: added Cl, on bare Ge(100), with buckled dimers (p(2×2))", "coverage": "16 Cl atoms in the cell, which is 12.5 per nm², or 2 for each (1×1) cell of the unreconstructed face", "series": "The coverage changes, through 2, 4, 6, 8, 10, 12 and 16 in the cell.", "method": "Plane-wave PAW DFT in our DFT code, with a smooth cutoff centred on 570 eV, a Γ-centred 3×3 mesh, a dipole correction, and Gaussian smearing of 0.02 eV, extrapolated to zero. Slabs and gases were relaxed in r²SCAN+rVV10. RPBE, rev-vdW-DF2 and HSE06 are single points on the r²SCAN+rVV10 structures and lattice, and of those only rev-vdW-DF2 has dispersion. The cell keeps the untreated lattice, so a modified layer can be strained. Energies have no zero-point, thermal or spin–orbit terms, and none is a barrier. Each slab's energy had a search for lower electronic states, spin-polarised ones included (a lighter one in HSE06). Each gas is the lowest of a few shapes, in each functional's own lowest spin, which needn't be the measured ground state.", "starting_surface": "Ge₅₆H₁₆, over 128.0 Å². The slab was cut from the bulk crystal, with 7 atomic layers and an H-capped back. The lowest 2 layers and their H are held. The p(2×2) buckling stands in for the real face's closely related c(4×2).", "search": "Basin hopping with short anneals, on the learned potentials PET-MAD-XS and PET-MAD-S (1.6), which have no spin, tried 16,929 structures, with the added atoms on the surface, in its bonds and beneath it. From the lowest, 200 more were tried on another learned potential. The lowest structures on like materials and with other added elements were also tried here, first on a learned potential. The surface's own atoms could move, but none was added or lost. A structure didn't count if a molecule had come off, if two like added atoms had bonded, if one lay among the held atoms, or if it stood over 6 Å above the starting top. DFT calculated 20 of them and relaxed 11, with PET-MAD-S choosing the optimiser's steps. The lowest in this cell needn't be the real surface's form, nor one that it can reach.", "known_errors": "This kind's check against measurements passed for structures, and missed for energies and levels. In r²SCAN+rVV10, 25 bond lengths of adatoms on metals, Si and Ge were off by a mean 1.3% (0.03 Å), and the commonest site was right in all 30 layers, though for I on Ni(100) the lowest structure was a rebuilt one, and not the measured overlayer. It overbound H, O, Cl and I on metals by a mean 12% of the bond to the free atom (0.41 eV in 14 cases, against a mark of 8%), and by 28% in the four with a halogen. On those 14, rev-vdW-DF2 erred by 12% and RPBE by 5%. They take the lowest calculated coverage, which can be below the measured one. In r²SCAN+rVV10, eight changes of a work function, ionisation energy or electron affinity were off by a mean 38% (0.51 eV, against a mark of 25%), and 11 of 12 measured signs were right. The largest error was 87% (2.6 eV), for O on diamond, where the search found a rebuilt layer that the real surface needn't have. No binding energy was checked on a semiconductor. Against nine measured enthalpies of reactions among main-group gases, the bare electronic energies were off by a mean 2% (0.16 eV) in r²SCAN+rVV10, 8% in RPBE, 5% in rev-vdW-DF2 and 2% in HSE06. Against four of tungsten's fluorides, which also lack spin–orbit coupling, r²SCAN+rVV10 overbound by a mean 7% (0.9 eV). Removal energies haven't been checked against measurements, and aren't etch rates. They can jump by several eV between coverages, with how well the hole heals. Of about 1,600 whose remaining atoms another calculation also reached, a fifth were over 10% lower with the rest in its lowest known form. RPBE's removal energies can be far below the others'. In one test each on Si, TiN and HfO₂, relaxing the slabs in RPBE at its own volume raised them by 1, 5 and 19% (up to 0.65 eV), which closed under a fifth of that difference. A second search, twice as hard and from another seed, ended over 0.05 eV a cell above or below the first in 3 of 78 plain overlayers, and in 33 of 76 rebuilt layers. Those 33 differed by a median 3% of the mean reaction energy (0.04 eV), and four by over 10%. On the same structures and one k-point, VASP differed from our DFT code by a mean 0.7% in both 173 reaction energies (0.01 eV) and 100 removal energies (0.03 eV). Lower structures can still have been missed. A rebuilt layer's shift of levels depends on the structure that its search ended in, which all the methods share. In 76 such layers a second search moved it by a mean 22% (0.24 eV) in r²SCAN+rVV10, and by up to 2 eV, with a change of sign. It moved 78 plain overlayers' shifts by a mean 4%, and seven of those by 0.05 to 0.5 eV.", "lowest_structure_in_r²SCAN+rVV10": "Back bonds broken in the cell: 8. Added atoms that lie beneath a neighbour: 0. Atoms other than H, N, O, S and halogens that lie over 1.2 Å from the starting places that they best match: 4 Ge (up to 3.7 Å; 4 lifted by over 1.5 Å, and at most 2.9). New bonds among the surface's own atoms: 4 Ge–Ge.", "reaction_energies_eV (negative is downhill)": [{"reaction": "1/2 Cl₂(g) → Cl(surface)", "mean_from_the_starting_surface": {"r²SCAN+rVV10": -1.8, "RPBE": -1.33, "rev-vdW-DF2": -1.61, "HSE06": -1.58}, "methods_on_its_sign": "they agree", "mean_from_12_to_16_in_the_cell": {"r²SCAN+rVV10": -1.46, "RPBE": -1.17, "rev-vdW-DF2": -1.36, "HSE06": -1.29}}, {"reaction": "Cl(g) → Cl(surface)", "mean_from_the_starting_surface": {"r²SCAN+rVV10": -3.11, "RPBE": -2.62, "rev-vdW-DF2": -3.02, "HSE06": -2.88}, "methods_on_its_sign": "they agree"}, {"reaction": "HCl(g) → Cl(surface) + 1/2 H₂(g)", "mean_from_the_starting_surface": {"r²SCAN+rVV10": -0.84, "RPBE": -0.42, "rev-vdW-DF2": -0.75, "HSE06": -0.6}, "methods_on_its_sign": "they agree"}], "taking_off_an_atom": {"about": "The energy to take one atom of the surface into the gas, alone or with ligands from within 5 Å. PET-MAD-S ranked up to 12 unlike atoms that have enough within that reach, mostly with only their own and the nearest others, and DFT relaxed what the easiest of those left behind. That had no further search, so each value is an upper bound on its reaction's energy in this cell. A lone atom was taken from a modified site. Bonds and moves are net changes, since a like atom can drop into the hole. Only these products were tried.", "from_this_surface": [{"leaves_as": "GeCl₂(g)", "its_unpaired_electrons_in_r²SCAN+rVV10": 0, "energy_eV": {"r²SCAN+rVV10": 1.84, "RPBE": 0.54, "rev-vdW-DF2": 1.35, "HSE06": 1.3}, "methods_on_the_sign": "they agree", "bonds_cut": {"Ge–Ge": 2}, "net_bonds_gained_by_the_rest": {"Ge–Ge": 1}, "its_ligands": "It had 2 of its 2 ligands already.", "atoms_tried": 7, "largest_move_of_the_rest_Å": 1.92}, {"leaves_as": "GeCl₄(g)", "its_unpaired_electrons_in_r²SCAN+rVV10": 0, "energy_eV": {"r²SCAN+rVV10": 2.18, "RPBE": 0.35, "rev-vdW-DF2": 1.78, "HSE06": 1.27}, "methods_on_the_sign": "they agree", "bonds_cut": {"Ge–Cl": 2, "Ge–Ge": 2}, "net_bonds_gained_by_the_rest": {"Ge–Ge": 1, "Ge–Cl": 1}, "its_ligands": "It had 2 of its 4 ligands, and took 2 from other atoms.", "atoms_tried": 6, "largest_move_of_the_rest_Å": 2.49}], "from_the_starting_surface": [{"leaves_as": "Ge(g)", "its_unpaired_electrons_in_r²SCAN+rVV10": 2, "energy_eV": {"r²SCAN+rVV10": 5.17, "RPBE": 4.04, "rev-vdW-DF2": 4.58, "HSE06": 4.93}, "methods_on_the_sign": "they agree", "bonds_cut": {"Ge–Ge": 3}, "atoms_tried": 4, "largest_move_of_the_rest_Å": 0.74}]}, "the_modified_layer": {"about": "All in r²SCAN+rVV10, as means over each group. For the surface's own atoms, two numbers are the values before and after the modification. Bonds are judged by distance. A back bond joins two of the starting surface's atoms, other than H and terminal groups, and counts as broken once it's 25% longer or another atom has gone into it. ICOHP (more negative for a stronger covalent bond, and not a bond energy) and the bond order ICOBI come from our DFT code's own, still provisional projection, and compare only between bonds of the same elements. Bader's charges are left out where their basins are in doubt. Löwdin's depend on the projection, and show only trends.", "added_atoms": [{"atoms": "16 Cl, bonded to 1 Ge", "height_over_those_Å": 1.15, "Bader_charge_e": -0.52, "Löwdin_charge_e": -0.2, "Cl–Ge": {"length_Å": 2.166, "range_Å": [2.14, 2.2], "ICOHP_eV": -6.25, "ICOBI": 0.87}}], "lowest_and_highest_added_atom_over_the_starting_top_Å": [0.04, 3.55], "mean_distance_to_the_nearest_like_added_atom_Å": {"Cl": 3.34}, "the_surface's_atoms": [{"atoms": "8 Ge, bonded to 1 Cl of the added atoms", "rise_Å": -0.03, "Bader_charge_e": [0.0, 0.49], "change_of_Löwdin_charge_e": 0.26, "back_bonds_an_atom": {"before": 3.5, "kept": 2.5, "broken": 1.0, "new": {"Ge": 0.5}}, "kept_back_bonds": {"to": "Ge", "length_Å": [2.495, 2.464], "ICOHP_eV": [-4.83, -5.11], "ICOBI": [0.873, 0.839]}}, {"atoms": "4 lifted Ge, bonded to 2 Cl of the added atoms", "rise_Å": 2.48, "Bader_charge_e": [0.07, 1.04], "change_of_Löwdin_charge_e": 0.51, "back_bonds_an_atom": {"before": 3.0, "kept": 1.0, "broken": 2.0, "new": {"Ge": 1.0}}, "kept_back_bonds": {"to": "Ge", "length_Å": [2.531, 2.503], "ICOHP_eV": [-4.65, -4.82], "ICOBI": [0.931, 0.773]}}], "broken_back_bonds_in_the_cell": 8}, "levels_eV": {"about": "The edges are the highest filled and lowest empty levels on the mesh, from the vacuum over the top face. The whole slab's are often states of its untreated back. They are a thin slab's, which may be surface states, and aren't the bulk's ionisation energy or electron affinity.", "edges": {"r²SCAN+rVV10": {"before": {"whole_slab": [-4.97, -4.65]}, "after": {"whole_slab": [-6.7, -5.26]}}, "HSE06": {"before": {"whole_slab": [-5.07, -4.41]}, "after": {"whole_slab": [-6.96, -5.14]}}}, "rise_of_the_vacuum_level_over_the_held_atoms'_potential": {"r²SCAN+rVV10": 1.54, "RPBE": 1.57, "rev-vdW-DF2": 1.58, "HSE06": 1.69}}, "other_structures": {"others_that_r²SCAN+rVV10_relaxed_to_within_0.01_to_0.2_eV_a_cell": 0}, "structure": {"about": "Relaxed in r²SCAN+rVV10, in Cartesian Å, and without its 48 deepest atoms.", "cell": [[11.313, 0.0, 0.0], [0.0, 11.313, 0.0], [0.0, 0.0, 29.0]], "added": ["Cl 3.11 8.15 15.22", "Cl 8.77 2.50 15.22", "Cl 0.58 5.24 15.09", "Cl 6.24 10.90 15.08", "Cl 6.34 4.75 14.53", "Cl 0.68 10.41 14.53", "Cl 3.70 1.80 14.42", "Cl 9.36 7.46 14.42", "Cl 4.19 7.04 12.15", "Cl 9.84 1.38 12.15", "Cl 1.47 4.16 11.83", "Cl 7.13 9.82 11.83", "Cl 7.49 6.53 11.77", "Cl 1.84 0.88 11.77", "Cl 4.69 3.72 11.71", "Cl 10.35 9.38 11.71"], "others": ["Ge 7.26 2.97 13.78", "Ge 1.60 8.63 13.78", "Ge 11.25 6.75 13.71", "Ge 5.60 1.10 13.71", "Ge 8.37 2.89 11.53", "Ge 2.71 8.55 11.53", "Ge 11.31 5.73 11.43", "Ge 5.65 0.07 11.43", "Ge 9.74 4.37 10.12", "Ge 4.08 10.03 10.12", "Ge 1.35 7.19 10.00", "Ge 7.00 1.53 10.00", "Ge 6.55 6.53 9.81", "Ge 0.90 0.88 9.81", "Ge 4.79 4.72 9.76", "Ge 10.44 10.38 9.76", "Ge 5.55 8.53 8.75", "Ge 11.21 2.87 8.75", "Ge 2.81 5.72 8.68", "Ge 8.46 0.07 8.68", "Ge 8.42 5.64 8.51", "Ge 2.76 11.30 8.51", "Ge 5.69 2.87 8.46", "Ge 0.04 8.53 8.46"]}, "second_search": {"method": "A random sample of series was searched again, twice as hard and from another seed, with the same DFT. The rest of this record is the first search's.", "lowest_structure_in_r²SCAN+rVV10": "Back bonds broken in the cell: 8. Added atoms that lie beneath a neighbour: 0. Atoms other than H, N, O, S and halogens that lie over 1.2 Å from the starting places that they best match: 4 Ge (up to 3.7 Å; 4 lifted by over 1.5 Å, and at most 2.9). New bonds among the surface's own atoms: 4 Ge–Ge.", "mean_energy_of 1/2 Cl₂(g) → Cl(surface), eV": {"r²SCAN+rVV10": -1.8, "RPBE": -1.33, "rev-vdW-DF2": -1.61}, "rise_of_the_vacuum_level_eV": {"r²SCAN+rVV10": 1.54, "RPBE": 1.58, "rev-vdW-DF2": 1.58}}, "run_times": ["r²SCAN+rVV10 relaxation of the starting surface in our DFT code, with other functionals' single points (72 atoms): 644 s on 16 vCPUs (AMD EPYC).", "r²SCAN+rVV10 relaxations of a gas in our DFT code, with other functionals' single points, 7 runs (1 to 5 atoms): 29 to 365 s each on 8 vCPUs (AMD EPYC).", "r²SCAN+rVV10 relaxations with the treatment undone, in our DFT code (72 atoms): 493 s on 16 vCPUs (Intel Xeon).", "r²SCAN+rVV10 relaxations of the surfaces that products leave behind, in our DFT code, with other functionals' single points, 2 runs (71 to 83 atoms): 2,861 to 4,708 s each on 16 vCPUs (AMD EPYC).", "HSE06 single points in our DFT code, from r²SCAN+rVV10's states, 2 runs (71 to 88 atoms): 125 to 132 s each on one H200.", "basin hopping on the learned potentials PET-MAD-XS and PET-MAD-S (1.6), 4 runs (88 atoms): 2,031 to 4,423 s each on 16 vCPUs (AMD EPYC).", "random changes to structures, with no calculation, 3 runs: 4 to 10 s each on 4 vCPUs (AMD EPYC).", "relaxations with a learned potential, and not DFT, 6 runs (88 atoms): 1 to 20 s each on one shared H100.", "r²SCAN+rVV10 relaxations of a coverage's candidates in our DFT code, with other functionals' single points, 2 runs (88 atoms): 3,419 to 3,734 s each on 16 vCPUs (AMD EPYC, Intel Xeon)."]}